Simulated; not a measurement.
{"formula": "CaCuMnTe3", "space_group": "P2_1/m", "property": "plasma frequency and Fermi velocity", "method": {"name": "r²SCAN+rVV10", "program": "The DFT code and BoltzTraP2 26.3.1", "known_error": "In our tests on 28 metals, its plasma frequencies missed the measured ones by 13% in the median and were mostly too high, most of all in the magnets Fe and FeSn, at 1.7 and 2.6 times the measured."}, "notes": ["BoltzTraP2 interpolated the bands from 500 irreducible k-points. The sums over the Fermi surface are at 300 K, without spin–orbit coupling. The plasma frequency is Drude's, unscreened. All electrons are taken to have one mean free path λ, which isn't calculated. Correlations that make electrons heavier are left out.", "These are the figures of the magnetic order that is given, and can change much with that order.", "The remaining notes are on the crystal's structure and ground state.", "r²SCAN+rVV10 can give a metal moments that are too large, or that the real one lacks, and can choose the wrong order."], "caution": "The crystal's structure or ground state is in some doubt; see the notes after the results.", "structure": {"cell": {"a": 7.545, "b": 4.068, "c": 10.189, "beta": 102.44}, "sites": [["Ca", "2e", 0.2412, 0.25, 0.3101], ["Cu", "2e", 0.0642, 0.25, 0.5819], ["Mn", "2e", 0.6776, 0.25, 0.1561], ["Te", "2e", 0.0699, 0.25, 0.8414], ["Te", "2e", 0.5837, 0.25, 0.8638], ["Te", "2e", 0.7242, 0.25, 0.4467]], "relaxed_in": "r²SCAN+rVV10", "starting_structure": "a calculated one from the Open Quantum Materials Database"}, "values": {"plasma_frequency_eV": 2.3, "rms_fermi_velocity_1e5_m_per_s": 3.71, "resistivity_times_mean_free_path_1e-16_ohm_m2": 38.2, "lowest_plasma_frequency_eV": 1.08, "highest_plasma_frequency_eV": 2.88, "resistivity_times_mean_free_path_along_best_axis_1e-16_ohm_m2": 28.6, "resistivity_times_mean_free_path_along_worst_axis_1e-16_ohm_m2": 117, "spin_polarisation_of_current_percent": 65}, "ground_state": {"method": "r²SCAN+rVV10", "program": "dft", "energy_above_hull_meV_per_atom": 82, "magnetic_order": "ferromagnetic", "kind_of_order_is_decided_in_this_method": false}, "notes_on_the_results": {"notes": ["The plasma frequency is 2.88 eV at 2° from a, 2.52 along b and 1.08 at 2° from the normal to the ab plane, with a root mean square of 2.30.", "The resistivity times λ is 117 × 10⁻¹⁶ Ω m² at 2° from the normal to the ab plane and 28.6 across that direction, with a harmonic mean of 38.2.", "The mean plasma frequency is 2.09 eV for the majority spin and 0.96 eV for the minority spin, which add in squares. In these sums the two spins have 0.30 and 0.07 states per eV and atom, with root-mean-square velocities of 3.74 and 3.55 × 10⁵ m/s. With one relaxation time, the current's spin polarisation is 65%, in favour of the majority spin.", "The remaining notes are on the crystal's structure and ground state.", "The magnetic order is undecided, since the lowest states are too close to rank with confidence."]}, "run_times": {"this_property": ["r²SCAN+rVV10 single point with band energies, 5 runs (12 atoms, 320 k-points, spin-polarised): from 43 s (bands at 77 k-points) to 73 s (bands at 500 k-points) on 16 vCPUs (AMD EPYC), summing to 5.3 min.", "BoltzTraP2, band interpolation and Boltzmann transport, 3 runs (12 atoms, 11 bands): from 3 s (77 irreducible k-points) to 4 s (500 irreducible k-points) on 4 vCPUs (Intel Xeon), summing to 10 s.", "Together these used 86 vCPU-minutes."]}}